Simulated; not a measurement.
{"formula": "SrRhOsO6", "space_group": "P312", "property": "magnetic ordering temperature, exchange couplings and magnons", "method": {"name": "r²SCAN fit to collinear orders' energies, with a classical Monte Carlo", "program": "The DFT code and UppASD 6.0.2", "known_error": "On insulators in our tests, it came within a quarter of the measured ordering temperature for 8 of 17, and was mostly too high."}, "notes": ["The couplings are from the energies of collinear orders, with the relaxed crystal held. 16 runs were made, in cells of up to 36 atoms. The k-meshes have 36 to 90 points.", "The magnons are from linear spin-wave theory without anisotropy.", "The Curie–Weiss temperature is much rougher than an ordering temperature, and can have the wrong sign where couplings compete.", "A coupling's neighbours are the number of such pairs that an atom of its first site has, on average.", "With the same couplings, quantum spins S would have mean-field and Curie–Weiss temperatures (S + 1)/S times as large as these classical ones.", "The values leave out spin–orbit coupling.", "The remaining notes are on the crystal's structure and ground state.", "The ground state's two gaps alone don't show whether spin–orbit coupling has inverted the bands.", "With spin–orbit coupling a gap in r²SCAN is usually too narrow, unless the bands are inverted, so it needn't be nearer the real one than the gap without.", "The magnetic orders were compared without spin–orbit coupling, which is strong on Os, and can change which is lowest.", "r²SCAN can choose the wrong magnetic order, or give one to a crystal that really has none."], "caution": "The crystal's structure or ground state is in some doubt; see the notes after the results.", "values": {"neel_temperature_K": 34, "mean_field_temperature_K": 48, "curie_weiss_temperature_K": -4.5, "model_keeps_the_order": true, "magnon_bandwidth_meV": 29, "fastest_magnon_speed_km_per_s": 11, "slowest_magnon_speed_km_per_s": 7.1, "mean_spins_with_what_they_induce_μB": {"Os": 1.0}, "chief_couplings": [{"pair": "Os–Os", "distance_Å": 5.19, "neighbours": 2, "spins": "opposed", "J_meV": -3.51}, {"pair": "Os–Os", "distance_Å": 5.26, "neighbours": 6, "spins": "parallel", "J_meV": 0.88}, {"pair": "Os–Os", "distance_Å": 7.39, "neighbours": 6, "spins": "opposed", "J_meV": 0.05}, {"pair": "Os–Os", "distance_Å": 9.11, "neighbours": 6, "spins": "parallel", "J_meV": 0.05}]}, "structure": {"cell": {"a": 5.259, "c": 5.188}, "sites": [["Sr", "1a", 0, 0, 0], ["Rh", "1d", "1/3", "2/3", 0.5], ["Os", "1f", "2/3", "1/3", 0.5], ["O", "6l", 0.3905, 0.0122, 0.2976]], "relaxed_in": "r²SCAN", "starting_structure": "a calculated one from the Alexandria database"}, "ground_state": {"method": "r²SCAN", "program": "dft", "energy_above_hull_meV_per_atom": 13, "magnetic_order": "antiferromagnetic"}, "notes_on_the_results": {"notes": ["They are fitted to E = −Σ J e·e over pairs of unit vectors, so a positive J favours parallel spins. There are 5 couplings, out to 9.1 Å, which take in those of longer bonds. Of the couplings, 1 is too small to tell from none, and taken as none. The fit misses the energies by 0.04 meV per spin, where those energies span 11 meV per spin.", "All of one atom's couplings add up to: Os +12.3 meV. In such a sum each counts as positive where it favours this order. In the model, parallel spins lie 6.7 meV per spin above this order, with the structure held.", "In the model this order is stable against every small turn, so no spiral, canting or other order lies lower.", "The remaining notes are on the crystal's structure and ground state.", "Without a U, the gap in r²SCAN of a compound with moments on an open d shell can be several times too narrow."]}, "run_times": {"this_property": ["r²SCAN single point, 2 runs (18 atoms, 75 k-points, spin-polarised): 40 to 44 s each on 4 vCPUs (Intel Xeon).", "r²SCAN single point, 14 runs (spin-polarised): from 16 s to 95 s (both of those: 36 atoms, 45 k-points) on 16 vCPUs (Intel Xeon), summing to 10 min.", "UppASD, classical Heisenberg Monte Carlo temperature scan with the model's ground state and spin waves (2 spins and 20 couplings per cell, supercells of some thousands of spins): 14 s on 16 vCPUs (Intel Xeon).", "Together these used 2.9 vCPU-hours."]}}